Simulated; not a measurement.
{"formula": "Ba3Ti4Ta4O21", "space_group": "C2/c", "property": "effective masses", "method": {"name": "r²SCAN without spin–orbit coupling or phonons, as the bare bands' conductivity masses, averaged over each edge's carriers at 300 K", "program": "The DFT code and BoltzTraP2 26.3.1", "known_error": "We have no test on bands as narrow as its holes', whose masses depend strongly on the functional, and whose real carriers often hop as small polarons, while in our tests the electrons' masses of 12 semiconductors were 8% off HSE06's."}, "notes": ["A carrier's mass is the harmonic mean over directions.", "The distance to the next band is the least at one k-point, among the states within 0.1 eV of the edge.", "The remaining notes are on the crystal's structure and ground state.", "The gap in r²SCAN is typically 20 to 30% too narrow, by our tests."], "values": {"electron_mass_mₑ": 0.83, "electron_masses_by_direction_mₑ": {"along c": 0.63, "along a": 0.98, "along b": 0.98}, "electron_density_of_states_mass_mₑ": 0.82, "effective_density_of_conduction_states_at_300_K_per_cm3": 1.8e+19, "conduction_bottom_at": "Γ", "distance_to_the_next_conduction_band_eV": 0.37, "hole_mass_mₑ": 4.3, "hole_masses_by_direction_mₑ": {"at 2° from a": 3.0, "along b": 3.1, "at 2° from the normal to the ab plane": 21}, "hole_density_of_states_mass_mₑ": 4.1, "effective_density_of_valence_states_at_300_K_per_cm3": 2.1e+20, "valence_top_at": "Γ", "distance_to_the_next_valence_band_eV": 0.0}, "structure": {"cell": {"a": 15.644, "b": 9.068, "c": 11.791, "beta": 90.06}, "sites": [["Ba", "4e", 0, 0.0904, 0.25], ["Ba", "8f", 0.2, 0.2953, 0.7503], ["Ti", "8f", -0.0001, 0.2536, 0.9038], ["Ti", "8f", 0.1228, 0.3751, 0.4067], ["Ta", "8f", 0.1194, 0.3785, 0.0931], ["Ta", "8f", 0.1657, 0.0042, 0.4997], ["O", "4e", 0, 0.7093, 0.25], ["O", "8f", -0.0002, 0.2946, 0.4263], ["O", "8f", 0.0833, 0.1029, 0.902], ["O", "8f", 0.0857, 0.1044, 0.6019], ["O", "8f", 0.1013, 0.3991, 0.5732], ["O", "8f", 0.101, 0.3982, 0.9253], ["O", "8f", 0.1008, 0.3993, 0.2519], ["O", "8f", 0.1557, 0.1744, 0.3976], ["O", "8f", 0.1579, 0.1739, 0.1011], ["O", "8f", 0.2395, 0.426, 0.4023], ["O", "8f", 0.2413, 0.4272, 0.1013]], "relaxed_in": "r²SCAN", "starting_structure": "a calculated one from the Materials Project"}, "ground_state": {"method": "r²SCAN", "program": "dft", "energy_above_hull_meV_per_atom": 0, "magnetic_order": "none"}, "run_times": {"this_property": ["r²SCAN single point with band energies, 5 runs (64 atoms, 18 k-points): from 25 s (bands at 21 k-points) to 3.0 min (bands at 142 k-points) on 16 vCPUs, summing to 11 min.", "BoltzTraP2, band interpolation and Boltzmann transport (64 atoms, 14 bands, 399 irreducible k-points): 5 s on 4 vCPUs (AMD EPYC).", "Together these used 2.9 vCPU-hours."]}}